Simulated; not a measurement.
{"formula": "CuRuF6", "space_group": "P-1", "property": "lattice thermal conductivity", "of": {"temperature_K": 300}, "method": {"name": "the phonons' Boltzmann equation with three-phonon, four-phonon and isotope scattering but none by spins, and wave-like tunnelling between branches, on forces from r²SCAN", "program": "The DFT code, phono3py 4.13 and FourPhonon 1.3, with our own scripts for the force constants", "known_error": "In our test of r²SCAN near 300 K on 44 crystals that are bonded in three dimensions, it lay typically 13% above single crystals' measured values and 50% above polycrystals', and one in ten was off by a factor of 2. None of those was a metal or a magnet, or held hydrogen."}, "notes": ["The crystal is taken as perfectly ordered, and any mixing of its elements on one kind of site, as in a solid solution, would usually lower the conductivity, and greatly if their masses differ widely.", "The conductivity is a mean over directions, for the perfect lattice as it is at 0 K, whether or not that survives to this temperature.", "The force constants were fitted to the forces in 86 randomly displaced supercells, without the long-range forces of Born charges, for which the crystal's gap in r²SCAN is too narrow.", "The forces are those of the ferromagnetic state that was calculated, at 0 K. Heat that the spins carry is left out, and so is their scattering of phonons. That scattering would lower the lattice's part, above all where the spins are disordered. In our test at 300 K, MnF₂, MnO and MnTe, and NiO and Fe₂O₃ with a U, came out at 0.7 to 1.4 times their measured conductivities, but Cr₂O₃ at 3.4 times.", "The strongest bonds set the cubic forces' share, which says little of a loosely held atom.", "The carriers' medians are weighted by the heat that each mode carries, and that of the free path needn't be the product of the other two. These medians follow whichever modes still carry the heat, so more scattering can raise them.", "The carriers' speed along a direction is only its part that way, and the figures that name no direction are of the mean.", "Branches are counted from the lowest at each wavevector.", "The phonons' mesh has 1,331 wavevectors, and a listed mode's share of the heat is that of all its equivalent wavevectors together. The modes nearest Γ also stand for the longer waves that the mesh misses, so their shares, and those of the lowest frequencies, depend on the mesh.", "Tunnelling between branches is in the conductivity, and is left out of the shares of the heat and of the medians.", "An element's sites are numbered in the order in which the structure lists them.", "The heat capacity and the diffusivity too are the vibrations' alone.", "Wavevectors q are in the reciprocal axes of the conventional cell.", "The remaining notes are on the crystal's structure and ground state.", "r²SCAN can choose the wrong magnetic order, or give one to a crystal that really has none."], "caution": "The crystal's structure or ground state is in some doubt; see the notes after the results.", "values": {"conductivity_W_per_m_K": 5.5, "conductivity_by_axis_W_per_m_K": {"a": 5.9, "b": 4.4, "c": 8.4}, "principal_conductivities_W_per_m_K": [2.3, 5.8, 8.5], "isotopically_pure_conductivity_W_per_m_K": 5.5, "conductivity_in_100_nm_grains_W_per_m_K": 4.3, "conductivity_by_axis_within_one_100_nm_grain_W_per_m_K": {"a": 4.7, "b": 3.5, "c": 6.4}, "frequency_below_which_heat_is_carried_in_100_nm_grains_cm-1": {"50%": 69, "90%": 214}, "percent_of_heat_by_the_lowest_three_branches_in_100_nm_grains": 78, "lattice_thermal_diffusivity_mm2_per_s": 2.0, "isochoric_heat_capacity_MJ_per_m3_K": 2.76, "heat_carriers": {"median_free_path_nm": 19, "median_speed_km_per_s": 2.7, "median_lifetime_ps": 6.5, "percent_of_heat_capacity_that_carries_half_the_heat": 2.1}, "heat_carriers_along_the_best_direction": {"median_speed_km_per_s": 2.5, "median_lifetime_ps": 6.6, "percent_of_heat_capacity_that_carries_half_the_heat": 1.2}, "heat_carriers_along_the_worst_direction": {"median_speed_km_per_s": 1.4, "median_lifetime_ps": 6.1, "percent_of_heat_capacity_that_carries_half_the_heat": 1.1}, "frequency_below_which_heat_is_carried_cm-1": {"50%": 61, "90%": 175}, "percent_of_heat_by_frequency_cm-1": {"0 to 50": 38, "50 to 100": 41, "100 to 150": 9, "150 to 200": 4, "200 to 250": 1, "250 to 300": 1, "300 to 350": 3, "over 350": 3}, "percent_of_heat_by_branch": {"1": 28, "2": 32, "3": 22, "4": 3, "5": 2, "6": 1, "7 to 24": 12}, "modes_that_carry_the_most_heat": [{"branch": 3, "at": "q = (0, 0, 1/11)", "equivalent_wavevectors": 2, "frequency_cm-1": 30, "speed_km_per_s": 4.8, "lifetime_ps": 37, "percent_of_heat": 1.8}, {"branch": 3, "at": "q = (0, 1/11, −1/11)", "equivalent_wavevectors": 2, "frequency_cm-1": 26, "speed_km_per_s": 4.6, "lifetime_ps": 32, "percent_of_heat": 1.5}, {"branch": 3, "at": "q = (1/11, 0, 0)", "equivalent_wavevectors": 2, "frequency_cm-1": 24, "speed_km_per_s": 4.1, "lifetime_ps": 35, "percent_of_heat": 1.3}, {"branch": 2, "at": "q = (1/11, 0, 0)", "equivalent_wavevectors": 2, "frequency_cm-1": 22, "speed_km_per_s": 3.8, "lifetime_ps": 32, "percent_of_heat": 1.0}, {"branch": 2, "at": "q = (1/11, −1/11, 1/11)", "equivalent_wavevectors": 2, "frequency_cm-1": 18, "speed_km_per_s": 2.2, "lifetime_ps": 100, "percent_of_heat": 1.0}, {"branch": 2, "at": "q = (0, 0, 1/11)", "equivalent_wavevectors": 2, "frequency_cm-1": 21, "speed_km_per_s": 3.5, "lifetime_ps": 30, "percent_of_heat": 0.8}, {"branch": 3, "at": "q = (1/11, −1/11, 0)", "equivalent_wavevectors": 2, "frequency_cm-1": 26, "speed_km_per_s": 3.7, "lifetime_ps": 24, "percent_of_heat": 0.7}, {"branch": 2, "at": "q = (0, 1/11, −1/11)", "equivalent_wavevectors": 2, "frequency_cm-1": 23, "speed_km_per_s": 3.5, "lifetime_ps": 27, "percent_of_heat": 0.7}], "heat_capacity_weighted_anharmonic_linewidth_percent_of_frequency": 2.8, "cubic_forces_at_classical_thermal_displacements_percent_of_harmonic": 19, "four_phonon_percent_of_heat_carrying_phonons_scattering": 13, "tunnelling_percent_of_conductivity": 5}, "structure": {"cell": {"a": 4.903, "b": 4.966, "c": 5.288, "alpha": 115.78, "beta": 90.05, "gamma": 117.91}, "sites": [["Cu", "1a", 0, 0, 0], ["Ru", "1f", 0.5, 0, 0.5], ["F", "2i", 0.1113, 0.8703, 0.26], ["F", "2i", 0.26, 0.8642, 0.7605], ["F", "2i", 0.4121, 0.5429, 0.2666]], "relaxed_in": "r²SCAN", "starting_structure": "a calculated one from the Open Quantum Materials Database"}, "ground_state": {"method": "r²SCAN", "program": "dft", "energy_above_hull_meV_per_atom": 0, "magnetic_order": "ferromagnetic"}, "notes_on_the_results": {"notes": ["The direction of the lowest principal value lies 3° from the normal to a and c.", "The conductivity would be 15% higher without four-phonon scattering, and 1% lower in the relaxation-time approximation.", "Our own correction for the longest sound waves, which phono3py's mesh samples poorly, gives 8% of the conductivity.", "The grains' walls are taken to scatter every phonon. The conductivity in grains includes 0.29 W/(m K) of tunnelling, which was calculated again with the walls' scattering added to the modes' widths. The values by axis within one grain include tunnelling.", "Tunnelling isn't calculated again for the mean values without four-phonon scattering and with one isotope of each element, but is held at 0.28 W/(m K).", "By the fitted force constants, the lowest optical mode at Γ is 129 cm⁻¹, with 100% of its kinetic energy on F (38% on F2 and 37% on F3); and the lowest mode of the waves that double the cell, at q = (0, 1/2, 0), is 54 cm⁻¹, moving the atoms mostly along a, with 39% of its kinetic energy on Ru, 36% on F (15% on F1 and 14% on F2) and 25% on Cu. A mode can be low because its atoms are heavy, so these shares needn't show which atom is held most loosely.", "A separate calculation of its harmonic spectrum, by frozen waves, found no imaginary mode at its own wavevectors.", "The remaining notes are on the crystal's structure and ground state.", "The crystal's relaxation began in space group R-3 with 8 atoms in the primitive cell, and didn't keep that symmetry.", "The gap depends on the magnetic order: on the k-points of the final runs in r²SCAN, an order with opposed spins at +3.1 meV per Cu or Ru atom has a gap about 0.4 eV wider than the given order's.", "Without a U, the gap in r²SCAN of a compound with moments on an open d shell can be several times too narrow.", "The ground state leaves out spin–orbit coupling, which is strong on Ru, and can change or remove the moments, and with them the order and any gap."]}, "run_times": {"this_property": ["Drawing of randomly displaced supercells: 3 s on 4 vCPUs (AMD EPYC).", "r²SCAN single point, 90 runs (spin-polarised): from 44 s (48 atoms, 30 k-points) to 5.3 min (80 atoms, 4×4×4 k-mesh) on 16 vCPUs (AMD EPYC), summing to 2.6 h.", "phono3py and FourPhonon, phonon Boltzmann transport with three-phonon scattering and randomly sampled four-phonon processes, after a fit of force constants to given forces (8 atoms, 1,331 three-phonon q-points): 8.7 min on 16 vCPUs (Intel Xeon).", "Together these used 44 vCPU-hours."]}}